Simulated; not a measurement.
{"material": "monolayer BiOCl on Ta₂Se", "family": "contacts to monolayer semiconductors", "design": {"channel": "BiOCl", "contact": "Ta2Se", "face": null}, "system": "monolayer BiOCl on Ta₂Se", "channel": "BiOCl", "contact": "Ta₂Se", "contact_structure": "tetragonal", "contact_face": "(001)", "method": "One unstrained sheet on a slab of the contact, relaxed in r²SCAN+rVV10 by our DFT code, with 0.1 eV of Gaussian smearing, from a structure that the learned potential PET-MAD had chosen and relaxed. The Fermi level and the electrostatic potential are from r²SCAN+rVV10 single points in our DFT code. The work of separation is from r²SCAN+rVV10 single points on the whole and its two parts, in our DFT code. The free sheet's HSE06 band edges, from our DFT code, with spin–orbit shifts from HSE06 runs with and without the coupling in our DFT code, are placed by the electrostatic potential at the sheet's innermost atoms. The values are the cells' weighted mean. The check against measurements used spin–orbit shifts from r²SCAN+rVV10 in VASP, and wasn't repeated with the shifts that are used here.", "check_against_measurements": {"summary": "Against published spectra of 18 monolayers on clean conductors (such as those of Bruix et al.), hole barriers were 0.20 eV off (root mean square, and 0.64 at worst), and the change from one channel to another 0.13 eV off, while three monolayer transistors' electron barriers (Xing et al. and Liu et al.) were 0.16 to 0.63 eV under the calculated ones. The change from one contact to another is much less sure: in those spectra it was 0.23 eV off, no better than predicting no change (0.20), and in devices, mostly of thicker flakes that were calculated as one sheet, it was 0.34 eV off against 0.42, a gain that rests on one laboratory's series, with only 5 of 14 large calculated changes measured at half their size or more. One more measured contact gave no result, as its relaxation didn't settle. A later comparison, with one spectrum each of MoSSe, WSSe, PtTe₂, phosphorene, arsenene and PbI₂ (such as that of Sakano et al.), was worse: their hole barriers were 0.38 eV off (0.73 for phosphorene), and a change of channel 0.41 eV, against 0.73 for predicting none. Beyond those, only the dichalcogenides of Mo and W, PtSe₂, InSe and GaSe were compared. The other properties, the metallic compounds and most of the other contacts weren't.", "properties": {"electron barrier": {"bar": "missed, with an error of 0.23 eV in a change of contact in spectra, against 0.20 for predicting no change, though it met the bar in devices and, over all the spectra, for a change of channel", "least_change_taken_as_resolved": "0.45 eV"}, "hole barrier": {"bar": "missed, with an error of 0.23 eV in a change of contact in spectra, against 0.20 for predicting no change, though it met the bar in devices and, over all the spectra, for a change of channel", "least_change_taken_as_resolved": "0.45 eV"}}, "failed": {"a barrier's change between two contacts, against spectra": "an error in a change of 0.23 eV, against a bar of 0.40 and 0.20 for predicting no change, though it beat that against devices"}}, "limits": "This is an ideal, clean and static contact to an undoped sheet, unlike a metal that is evaporated straight onto one. The free sheet's edges are moved rigidly, which leaves out the contact's screening of the gap and the mixing of their states. Barriers read from transistors can be far lower. Only pure Fe, Co and Ni have spin, and no charge density wave is looked for, though a contact's free top layer can relax into one. The sheet can shift one thin slab's work function by up to about 0.3 eV.", "caution": "Some of these results are doubtful; see the notes after them.", "definitions": "The electron barrier is the sheet's conduction edge less the Fermi level, and the hole barrier the Fermi level less its valence edge. The spacing is between the two facing planes of atoms. The work of separation parts the two without letting either relax.", "free_sheet": {"structure": "matlockite type", "lattice_A": [3.851, 3.851], "ionisation_energy_eV": 8.152, "electron_affinity_eV": 4.731}, "values": {"electron_barrier_eV": -0.378, "hole_barrier_eV": 3.8, "work_function_of_slab_underside_eV": 3.756, "vacuum_level_change_on_adding_sheet_eV": 0.633, "rigid_work_of_separation_J_per_m2": 0.276, "spacing_between_outer_planes_A": 3.2}, "cells": [{"contact_thickness": "1 layer", "contact_strains": [0.003, 0.003], "area_A2": 148.34, "weight": 1, "values": {"electron_barrier_eV": -0.378, "hole_barrier_eV": 3.8, "work_function_of_slab_underside_eV": 3.756, "vacuum_level_change_on_adding_sheet_eV": 0.633, "rigid_work_of_separation_J_per_m2": 0.276, "spacing_between_outer_planes_A": 3.2}, "largest_force_eV_per_A": 0.018, "structure_from_learned_potential": {"cell_A": [[3.851, 11.554, 0.0], [-11.554, 3.851, 0.0], [0.0, 0.0, 29.692]], "symbols": ["Bi", "Cl", "Bi", "O", "O", "Cl", "Bi", "Cl", "Bi", "O", "O", "Cl", "Bi", "Cl", "Bi", "O", "O", "Cl", "Bi", "Cl", "Bi", "O", "O", "Cl", "Bi", "Cl", "Bi", "O", "O", "Cl", "Bi", "Cl", "Bi", "O", "O", "Cl", "Bi", "Cl", "Bi", "O", "O", "Cl", "Bi", "Cl", "Bi", "O", "O", "Cl", "Bi", "Cl", "Bi", "O", "O", "Cl", "Bi", "Cl", "Bi", "O", "O", "Cl", "Se", "Se", "Se", "Se", "Se", "Se", "Se", "Se", "Se", "Se", "Se", "Se", "Se", "Ta", "Ta", "Ta", "Ta", "Ta", "Ta", "Ta", "Ta", "Ta", "Ta", "Ta", "Ta", "Ta", "Ta", "Ta", "Ta", "Ta", "Ta", "Ta", "Ta", "Ta", "Ta", "Ta", "Ta", "Ta", "Ta", "Ta", "Ta", "Ta", "Ta", "Ta", "Ta", "Ta", "Ta", "Ta", "Ta", "Ta", "Ta", "Ta", "Ta", "Ta", "Ta", "Ta", "Ta", "Ta", "Ta", "Ta", "Ta", "Ta", "Ta", "Ta", "Ta", "Se", "Se", "Se", "Se", "Se", "Se", "Se", "Se", "Se", "Se", "Se", "Se", "Se"], "positions_A": [[-9.548, 13.308, 21.303], [-7.624, 15.235, 22.692], [-7.625, 15.234, 18.783], [-9.554, 15.233, 20.031], [-7.622, 13.306, 20.032], [-9.517, 13.302, 17.351], [-9.55, 17.16, 21.303], [-7.626, 19.091, 22.69], [-7.626, 19.086, 18.778], [-9.553, 19.088, 20.02], [-7.627, 17.165, 20.03], [-9.548, 17.128, 17.339], [-9.55, 21.011, 21.302], [-7.626, 22.934, 22.688], [-7.625, 22.935, 18.777], [-9.551, 22.936, 20.013], [-7.626, 21.012, 20.02], [-9.55, 20.99, 17.275], [-5.697, 13.31, 21.302], [-3.765, 15.238, 22.691], [-3.772, 15.234, 18.779], [-5.695, 15.237, 20.033], [-3.768, 13.309, 20.023], [-5.696, 13.339, 17.367], [-5.699, 17.161, 21.303], [-3.766, 19.089, 22.688], [-3.773, 19.086, 18.779], [-5.699, 19.089, 20.022], [-3.77, 17.166, 20.024], [-5.728, 17.15, 17.354], [-5.698, 21.011, 21.303], [-3.768, 22.932, 22.69], [-3.773, 22.936, 18.78], [-5.699, 22.934, 20.022], [-3.77, 21.011, 20.023], [-5.693, 21.009, 17.314], [-1.845, 9.457, 21.302], [0.077, 11.38, 22.69], [0.077, 11.382, 18.779], [-1.846, 11.381, 20.021], [0.078, 9.453, 20.02], [-1.825, 9.461, 17.281], [-1.847, 13.309, 21.302], [0.08, 15.24, 22.688], [0.077, 15.235, 18.777], [-1.844, 15.238, 20.022], [0.077, 13.31, 20.02], [-1.853, 13.316, 17.318], [-1.848, 17.162, 21.302], [0.083, 19.086, 22.686], [0.078, 19.085, 18.774], [-1.843, 19.088, 20.015], [0.079, 17.164, 20.013], [-1.872, 17.164, 17.29], [-1.846, 21.014, 21.302], [0.085, 22.933, 22.689], [0.08, 22.936, 18.777], [-1.841, 22.936, 20.024], [0.083, 21.01, 20.014], [-1.846, 21.04, 17.299], [-6.814, 3.262, 14.176], [-8.878, 5.933, 14.127], [0.004, 0.004, 14.187], [-2.074, 2.68, 14.135], [-4.138, 5.338, 14.157], [-6.218, 7.995, 14.157], [-8.292, 10.675, 14.173], [0.594, 4.741, 14.169], [-1.479, 7.415, 14.162], [-3.559, 10.077, 14.167], [-5.626, 12.736, 14.122], [1.178, 9.484, 14.13], [-0.88, 12.148, 14.164], [-3.25, 12.446, 12.951], [-9.183, 3.56, 12.949], [-8.0, 13.043, 12.948], [1.488, 11.858, 12.948], [-4.446, 2.968, 12.952], [-6.508, 5.629, 12.947], [-8.588, 8.306, 12.95], [0.299, 2.373, 12.95], [-1.772, 5.048, 12.946], [-3.846, 7.707, 12.952], [-5.926, 10.366, 12.947], [0.89, 7.11, 12.952], [-1.191, 9.782, 12.947], [-6.815, 3.259, 11.34], [-8.885, 5.926, 11.33], [0.002, 0.0, 11.341], [-2.073, 2.669, 11.333], [-4.145, 5.332, 11.338], [-6.222, 7.997, 11.337], [-8.294, 10.668, 11.34], [0.593, 4.739, 11.34], [-1.479, 7.408, 11.339], [-3.556, 10.075, 11.34], [-5.628, 12.738, 11.329], [1.184, 9.482, 11.331], [-0.886, 12.147, 11.338], [-3.259, 12.443, 9.81], [-9.184, 3.555, 9.81], [-7.999, 13.036, 9.81], [1.481, 11.851, 9.81], [-4.444, 2.963, 9.81], [-6.518, 5.629, 9.81], [-8.592, 8.296, 9.81], [0.296, 2.37, 9.81], [-1.778, 5.036, 9.81], [-3.852, 7.703, 9.81], [-5.925, 10.369, 9.81], [0.889, 7.11, 9.81], [-1.185, 9.777, 9.81], [-6.814, 3.259, 8.204], [-8.888, 5.925, 8.204], [0.0, 0.0, 8.204], [-2.074, 2.666, 8.204], [-4.148, 5.333, 8.204], [-6.222, 7.999, 8.204], [-8.296, 10.666, 8.204], [0.592, 4.74, 8.204], [-1.481, 7.407, 8.204], [-3.555, 10.073, 8.204], [-5.629, 12.74, 8.204], [1.185, 9.48, 8.204], [-0.889, 12.147, 8.204], [-3.259, 12.443, 7.0], [-9.184, 3.555, 7.0], [-7.999, 13.036, 7.0], [1.481, 11.851, 7.0], [-4.444, 2.963, 7.0], [-6.518, 5.629, 7.0], [-8.592, 8.296, 7.0], [0.296, 2.37, 7.0], [-1.778, 5.036, 7.0], [-3.852, 7.703, 7.0], [-5.925, 10.369, 7.0], [0.889, 7.11, 7.0], [-1.185, 9.777, 7.0]]}, "structure_after_dft": {"cell_A": [[3.851, 11.554, 0.0], [-11.554, 3.851, 0.0], [0.0, 0.0, 29.692]], "symbols": ["Bi", "Cl", "Bi", "O", "O", "Cl", "Bi", "Cl", "Bi", "O", "O", "Cl", "Bi", "Cl", "Bi", "O", "O", "Cl", "Bi", "Cl", "Bi", "O", "O", "Cl", "Bi", "Cl", "Bi", "O", "O", "Cl", "Bi", "Cl", "Bi", "O", "O", "Cl", "Bi", "Cl", "Bi", "O", "O", "Cl", "Bi", "Cl", "Bi", "O", "O", "Cl", "Bi", "Cl", "Bi", "O", "O", "Cl", "Bi", "Cl", "Bi", "O", "O", "Cl", "Se", "Se", "Se", "Se", "Se", "Se", "Se", "Se", "Se", "Se", "Se", "Se", "Se", "Ta", "Ta", "Ta", "Ta", "Ta", "Ta", "Ta", "Ta", "Ta", "Ta", "Ta", "Ta", "Ta", "Ta", "Ta", "Ta", "Ta", "Ta", "Ta", "Ta", "Ta", "Ta", "Ta", "Ta", "Ta", "Ta", "Ta", "Ta", "Ta", "Ta", "Ta", "Ta", "Ta", "Ta", "Ta", "Ta", "Ta", "Ta", "Ta", "Ta", "Ta", "Ta", "Ta", "Ta", "Ta", "Ta", "Ta", "Ta", "Ta", "Ta", "Ta", "Ta", "Se", "Se", "Se", "Se", "Se", "Se", "Se", "Se", "Se", "Se", "Se", "Se", "Se"], "positions_A": [[-9.551, 13.305, 21.298], [-7.628, 15.235, 22.684], [-7.625, 15.234, 18.779], [-9.556, 15.23, 20.039], [-7.622, 13.303, 20.043], [-9.512, 13.306, 17.396], [-9.554, 17.16, 21.296], [-7.634, 19.095, 22.676], [-7.626, 19.084, 18.765], [-9.558, 19.085, 20.019], [-7.629, 17.164, 20.039], [-9.545, 17.122, 17.391], [-9.553, 21.012, 21.283], [-7.634, 22.93, 22.672], [-7.623, 22.935, 18.757], [-9.553, 22.934, 20.003], [-7.628, 21.011, 20.017], [-9.55, 20.986, 17.329], [-5.696, 13.308, 21.3], [-3.762, 15.242, 22.679], [-3.774, 15.236, 18.77], [-5.696, 15.237, 20.044], [-3.77, 13.309, 20.029], [-5.701, 13.339, 17.411], [-5.699, 17.162, 21.299], [-3.765, 19.092, 22.674], [-3.774, 19.087, 18.762], [-5.7, 19.088, 20.024], [-3.774, 17.168, 20.027], [-5.73, 17.147, 17.404], [-5.7, 21.011, 21.292], [-3.77, 22.926, 22.679], [-3.772, 22.937, 18.77], [-5.701, 22.933, 20.024], [-3.77, 21.01, 20.025], [-5.692, 21.007, 17.369], [-1.847, 9.454, 21.284], [0.07, 11.377, 22.677], [0.079, 11.381, 18.766], [-1.846, 11.381, 20.022], [0.079, 9.449, 20.019], [-1.822, 9.464, 17.337], [-1.847, 13.309, 21.292], [0.075, 15.244, 22.672], [0.076, 15.234, 18.758], [-1.845, 15.239, 20.022], [0.076, 13.31, 20.021], [-1.856, 13.317, 17.372], [-1.846, 17.164, 21.286], [0.082, 19.085, 22.667], [0.079, 19.086, 18.747], [-1.842, 19.09, 20.008], [0.076, 17.164, 20.004], [-1.882, 17.164, 17.344], [-1.844, 21.011, 21.287], [0.088, 22.928, 22.675], [0.08, 22.938, 18.762], [-1.839, 22.938, 20.027], [0.083, 21.008, 20.008], [-1.846, 21.045, 17.349], [-6.816, 3.258, 14.188], [-8.88, 5.928, 14.143], [0.002, 0.002, 14.201], [-2.073, 2.676, 14.151], [-4.14, 5.333, 14.173], [-6.222, 7.992, 14.173], [-8.295, 10.671, 14.184], [0.592, 4.739, 14.18], [-1.481, 7.411, 14.177], [-3.561, 10.074, 14.18], [-5.629, 12.733, 14.137], [1.177, 9.483, 14.146], [-0.884, 12.146, 14.175], [-3.252, 12.443, 12.951], [-9.185, 3.555, 12.948], [-8.003, 13.04, 12.948], [1.487, 11.855, 12.949], [-4.449, 2.964, 12.952], [-6.508, 5.624, 12.947], [-8.591, 8.304, 12.95], [0.298, 2.369, 12.95], [-1.773, 5.046, 12.948], [-3.85, 7.704, 12.957], [-5.928, 10.36, 12.947], [0.889, 7.107, 12.953], [-1.195, 9.779, 12.948], [-6.814, 3.258, 11.338], [-8.887, 5.925, 11.329], [0.0, 0.001, 11.34], [-2.073, 2.668, 11.33], [-4.147, 5.333, 11.335], [-6.221, 7.998, 11.335], [-8.296, 10.666, 11.337], [0.593, 4.741, 11.336], [-1.482, 7.408, 11.336], [-3.556, 10.073, 11.336], [-5.63, 12.739, 11.328], [1.184, 9.482, 11.33], [-0.889, 12.148, 11.336], [-3.259, 12.443, 9.816], [-9.184, 3.555, 9.816], [-7.999, 13.036, 9.816], [1.481, 11.851, 9.816], [-4.444, 2.963, 9.816], [-6.518, 5.629, 9.816], [-8.592, 8.296, 9.816], [0.296, 2.37, 9.816], [-1.778, 5.036, 9.816], [-3.852, 7.703, 9.816], [-5.925, 10.369, 9.816], [0.889, 7.11, 9.816], [-1.185, 9.777, 9.816], [-6.814, 3.259, 8.204], [-8.888, 5.925, 8.204], [0.0, 0.0, 8.204], [-2.074, 2.666, 8.204], [-4.148, 5.333, 8.204], [-6.222, 7.999, 8.204], [-8.296, 10.666, 8.204], [0.592, 4.74, 8.204], [-1.481, 7.407, 8.204], [-3.555, 10.073, 8.204], [-5.629, 12.74, 8.204], [1.185, 9.48, 8.204], [-0.889, 12.147, 8.204], [-3.259, 12.443, 6.978], [-9.184, 3.555, 6.978], [-7.999, 13.036, 6.978], [1.481, 11.851, 6.978], [-4.444, 2.963, 6.978], [-6.518, 5.629, 6.978], [-8.592, 8.296, 6.978], [0.296, 2.37, 6.978], [-1.778, 5.036, 6.978], [-3.852, 7.703, 6.978], [-5.925, 10.369, 6.978], [0.889, 7.11, 6.978], [-1.185, 9.777, 6.978]]}}], "notes_on_the_results": {"notes": ["in the slab's own method the sheet's conduction edge lies at −0.17 eV from the Fermi level, so with 0.1 eV of smearing electrons enter that band and hold the Fermi level there; the electron barrier uses HSE06's edge with its spin–orbit shift, which lies at −0.21 eV from that one", "a negative electron barrier means that there is none, and its size is overstated, by up to 0.21 eV, since in the slab's own method, which has no spin–orbit coupling, that band begins to fill so much later"]}, "run_times": ["starting structure from the learned potential PET-MAD (138 atoms): 38 s on 16 vCPUs (AMD EPYC).", "r²SCAN+rVV10 relaxation in our DFT code (138 atoms): 514 s on 60 vCPUs (AMD EPYC).", "r²SCAN+rVV10 single point in our DFT code (138 atoms): 277 s on 60 vCPUs (AMD EPYC).", "r²SCAN+rVV10 single points on the whole and its two parts in our DFT code (138 atoms): 402 s on 60 vCPUs (AMD EPYC).", "HSE06 run on the free sheet of BiOCl for its spin–orbit shifts, without the coupling, started from r²SCAN, in our DFT code (6 atoms): 737 s on 16 vCPUs (Intel Xeon).", "HSE06 run on the free sheet of BiOCl for its spin–orbit shifts, with the coupling, started from r²SCAN, in our DFT code (6 atoms): 1,462 s on 16 vCPUs (Intel Xeon)."]}